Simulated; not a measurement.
{"formula": "Sr3LaPt2", "space_group": "C2/m", "property": "electric field gradients and quadrupole couplings", "method": {"name": "r²SCAN", "program": "dft", "known_error": "These runs use's own PAW data, which differ from the ground state's."}, "notes": ["The gradients are for atoms at rest. Vzz is the tensor's principal value of largest size. A coupling is the size of eQVzz/h, for the isotope's tabulated quadrupole moment Q (Stone, IAEA, INDC(NDS)-0833, 2021). A site's number counts its element's sites in the structure's order.", "Spin–orbit coupling is left out, which can move the gradients at and beside Pt. In our tests it moved some heavy elements' by next to nothing, and Bi's in Bi₂Se₃ by over half."], "caution": "Some of these results are doubtful; see the notes after them.", "structure": {"cell": {"a": 17.546, "b": 4.633, "c": 11.992, "beta": 117.07}, "sites": [["Sr", "4i", 0.0541, 0, 0.2393], ["Sr", "4i", 0.2214, 0, 0.6047], ["Sr", "4i", 0.3365, 0, 0.9844], ["La", "4i", 0.4231, 0, 0.3386], ["Pt", "4i", 0.139, 0, 0.8209], ["Pt", "4i", 0.3892, 0, 0.5626]], "relaxed_in": "r²SCAN", "starting_structure": "a calculated one from the Alexandria database"}, "values": {"sites": {"Sr1": {"Vzz_1e21_V_per_m2": 3.01, "asymmetry": 0.27, "isotope": "87Sr", "quadrupole_coupling_size_MHz": 22.2, "highest_NQR_line_MHz": 3.68}, "Sr2": {"Vzz_1e21_V_per_m2": 1.1, "asymmetry": 0.64, "isotope": "87Sr", "quadrupole_coupling_size_MHz": 8.13, "highest_NQR_line_MHz": 1.31}, "Sr3": {"Vzz_1e21_V_per_m2": 3.55, "asymmetry": 0.29, "isotope": "87Sr", "quadrupole_coupling_size_MHz": 26.2, "highest_NQR_line_MHz": 4.33}, "La": {"Vzz_1e21_V_per_m2": -2.85, "asymmetry": 0.94, "isotope": "139La", "quadrupole_coupling_size_MHz": 14.2, "highest_NQR_line_MHz": 2.75}, "Pt1": {"Vzz_1e21_V_per_m2": -16.4, "asymmetry": 0.5, "Vzz_axis": "at 82° to its shortest bond (to La)"}, "Pt2": {"Vzz_1e21_V_per_m2": 7.19, "asymmetry": 0.25, "Vzz_axis": "along a (towards a neighbouring Sr)"}}}, "ground_state": {"method": "r²SCAN", "program": "dft", "energy_above_hull_meV_per_atom": 29, "magnetic_order": "none"}, "notes_on_the_results": {"notes": ["By Löwdin's projections in the DFT code, Pt1's d orbitals hold 9.11 electrons, and dxy + dx²−y² − (dxz + dyz)/2 − dz² is −0.06, with z along the axis of Vzz; Pt2's d orbitals hold 9.13 electrons, and dxy + dx²−y² − (dxz + dyz)/2 − dz² is +0.05, with z along the axis of Vzz. These counts move charge from anions to cations, so they compare only between sites with like neighbours, and to about 0.03 electron. A positive imbalance makes Vzz more positive, but uneven p orbitals, which aren't counted, often outweigh it.", "The gradient at Pt1 and Pt2 is what is left of large parts that cancel.", "At Sr1, Sr2, Sr3 and La, a coarser mesh of k-points may change the gradient by up to a quarter, or by 0.04 × 10²¹ V/m² where it is small.", "We haven't compared a gradient at Pt1 and Pt2 with measurement, so the known error doesn't cover it.", "Where the asymmetry is near 1, Vzz's sign and axis say little."]}, "run_times": {"this_property": ["r²SCAN single point with electric field gradients (12 atoms, 432 k-points): 3.2 min on 4 vCPUs (Intel Xeon).", "r²SCAN single point with electric field gradients on a coarser k-mesh as a check (12 atoms, 225 k-points): 2.3 min on 4 vCPUs (Intel Xeon).", "r²SCAN single point (12 atoms, 225 k-points): 27 s on 16 vCPUs (AMD EPYC).", "Together these used 29 vCPU-minutes."]}}